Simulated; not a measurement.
{"formula": "RbLiAg2Br4", "space_group": "I222", "property": "effective masses", "method": {"name": "r²SCAN+rVV10 without spin–orbit coupling or phonons, as the bare bands' conductivity masses, averaged over each edge's carriers at 300 K", "program": "The DFT code and BoltzTraP2 26.3.1", "known_error": "In our tests against HSE06 with spin–orbit coupling, r²SCAN's mean masses were 8% off for the electrons of 12 semiconductors and 13% off for the holes of nine, which were mostly too light."}, "notes": ["A carrier's mass is the harmonic mean over directions.", "The distance to the next band is the least at one k-point, among the states within 0.1 eV of the edge.", "Coordinates of k are in the reciprocal axes of the conventional cell.", "The remaining notes are on the crystal's structure and ground state.", "r²SCAN+rVV10 puts Cu's and Ag's filled d levels too high, so such a compound's gap is typically 1 to 2 eV too narrow, and can close."], "structure": {"cell": {"a": 7.149, "b": 7.616, "c": 8.293}, "sites": [["Rb", "2a", 0, 0, 0], ["Li", "2c", 0, 0, 0.5], ["Ag", "4j", 0, 0.5, 0.1762], ["Br", "8k", 0.2076, 0.1967, 0.3368]], "relaxed_in": "r²SCAN+rVV10", "starting_structure": "a calculated one from the Alexandria database"}, "values": {"electron_mass_mₑ": 0.43, "electron_masses_by_direction_mₑ": {"along a": 0.33, "along b": 0.41, "along c": 0.69}, "electron_density_of_states_mass_mₑ": 0.44, "effective_density_of_conduction_states_at_300_K_per_cm3": 7.4e+18, "conduction_bottom_at": "Γ", "distance_to_the_next_conduction_band_eV": 2.35, "hole_mass_mₑ": 0.73, "hole_masses_by_direction_mₑ": {"along b": 0.6, "along a": 0.61, "along c": 1.2}, "hole_density_of_states_mass_mₑ": 0.74, "effective_density_of_valence_states_at_300_K_per_cm3": 1.6e+19, "valence_top_at": "zone-boundary point k = (0, 0, 1)", "distance_to_the_next_valence_band_eV": 1.41}, "ground_state": {"method": "r²SCAN+rVV10", "program": "dft", "energy_above_hull_meV_per_atom": 27, "magnetic_order": "none"}, "run_times": {"this_property": ["r²SCAN+rVV10 single point with band energies, 2 runs (8 atoms, 45 k-points): 24 s (bands at 46 k-points) and 28 s (bands at 73 k-points) on 4 vCPUs (Intel Xeon).", "r²SCAN+rVV10 single point with band energies, 4 runs (8 atoms, 45 k-points): from 9 s (bands at 181 k-points) to 23 s (bands at 320 k-points) on 16 vCPUs, summing to 56 s.", "BoltzTraP2, band interpolation and Boltzmann transport (8 atoms, 2 bands, 379 irreducible k-points): 8 s on 4 vCPUs (Intel Xeon).", "Together these used 19 vCPU-minutes."]}}